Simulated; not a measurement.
{"formula": "Sr8PtSi2O14", "space_group": "C2", "property": "spin–orbit splittings at the band edges", "method": {"name": "r²SCAN with spin–orbit coupling", "program": "dft", "known_error": "In our tests on 11 semiconductors with no atom heavier than tellurium, r²SCAN's split-off energies were typically 5% under the measured ones (in Carrier and Wei, arXiv:cond-mat/0403409), while its gaps are usually too narrow, and its spin splittings have had only one test against measurement (Sakano et al., arXiv:1205.3005)."}, "notes": ["The bands, and so the gap, were made self-consistent with spin–orbit coupling, with no atom moved.", "Coordinates of k are in the reciprocal axes of the conventional cell.", "The remaining notes are on the crystal's structure and ground state.", "In our tests on compounds of Rh, Ir, Pd, Pt or Au with oxygen or a halogen, the gap in r²SCAN was typically 30 to 50% narrower than HSE06's, which may itself be too wide."], "values": {"r²SCAN_gap_without_the_coupling_eV": 2.72, "r²SCAN_gap_with_the_coupling_eV": 2.62, "valence_top_at": "near k = (0.06, 0.5, 0.28)", "conduction_bottom_at": "zone-boundary point k = (1, 0, 0)", "valence_spin_splitting_meV": 9, "conduction_spin_splitting_meV": 0, "conduction_spin_splitting_coefficient_α_eV_Å": "under 0.05"}, "structure": {"cell": {"a": 18.93, "b": 5.729, "c": 7.183, "beta": 110.54}, "sites": [["Sr", "4c", 0.0225, 0, 0.8007], ["Sr", "4c", 0.0924, 0.4808, 0.4596], ["Sr", "4c", 0.167, 0.5014, 0.9956], ["Sr", "4c", 0.1852, 0.9958, 0.292], ["Pt", "2a", 0, 0.5003, 0], ["Si", "4c", 0.1712, 0.9787, 0.7063], ["O", "4c", 0.0383, 0.5033, 0.7598], ["O", "4c", 0.0802, 0.261, 0.1414], ["O", "4c", 0.0799, 0.7381, 0.1406], ["O", "4c", 0.0874, 0.0205, 0.541], ["O", "4c", 0.1737, 0.0283, 0.9315], ["O", "4c", 0.1974, 0.7086, 0.6965], ["O", "4c", 0.2302, 0.1551, 0.6565]], "relaxed_in": "r²SCAN", "starting_structure": "a calculated one from the Materials Project"}, "ground_state": {"method": "r²SCAN", "program": "dft", "energy_above_hull_meV_per_atom": 3, "magnetic_order": "none"}, "notes_on_the_results": {"notes": ["Without the coupling, neither edge is a threefold level that lies clear of the other bands, so no split-off energy is given.", "Spins at the valence edge: the band's two branches lie 9.4 meV apart. The edge is a valley away from the k-points at which time reversal makes them meet, so it has no linear coefficient.", "Spins at the conduction edge: the band's two branches lie within 1 meV of each other. Near the zone-boundary point k = (1, 0, 0) they have no splitting that is linear in k, or one with a coefficient under 0.05 eV Å."]}, "run_times": {"this_property": ["r²SCAN+SOC single point with band energies (25 atoms, 24 k-points, with a search for the band edges over many further k-points): 2.2 min on 16 vCPUs (AMD EPYC)."]}}